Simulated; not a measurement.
{"formula": "ZrCu4Zn4", "space_group": "I4/mmm", "property": "orbital make-up of the electronic states", "method": {"name": "r²SCAN, with Löwdin's projections of the states", "program": "our DFT code", "known_error": "In our tests on 61 crystals, our DFT code and VASP agreed within 0.05 eV on a centre and 1 point on a share nine times in ten, but another choice of orbitals often changes a share by 10 to 60% of itself, and typically moves a centre by 0.1 eV, or by 0.3 for an early metal's d and 0.7 for a metal's p."}, "notes": ["Our DFT code projects the states on free atoms' orbitals, made orthogonal by Löwdin's method, and our own script averages over energy, so counts and shares are approximate.", "A shell's centre is the mean energy of the middle 80% of its filled states, over all its element's atoms, and its marks are the means around their 10% and 90% points. Its count includes its share of the bonds, so a formally empty shell has one too.", "In our tests against measurement (in arXiv:1505.05245 and arXiv:2007.11150), r²SCAN put the d states of Zn and Cd 1.6 to 3.2 eV too high.", "Energies are from the Fermi level, and states are counted down to −12 eV, or −17 for Zr 4d and Zn 3d. A shell may have gaps between its marks, so its centre is a mean and needn't be a level. Weight in a distant band can pull a mark far out, and the centre too.", "Densities of states are of both spins, and are converged to about 5%, except beside narrow peaks and in dips. Those at the Fermi level are averaged over about 0.1 eV, so beside a steep edge they take in its tail."], "caution": "Some of these results are doubtful; see the notes after them.", "values": {"filled_shells": {"Zr 4d": {"electrons_per_atom": 3.6, "centre_eV": -2.21, "lower_mark_eV": -5.4, "upper_mark_eV": -0.3}, "Cu 3d": {"electrons_per_atom": 9.7, "centre_eV": -3.24, "lower_mark_eV": -4.2, "upper_mark_eV": -2.4}, "Zn 3d": {"electrons_per_atom": 10.0, "centre_eV": -7.6, "lower_mark_eV": -8.1, "upper_mark_eV": -7.1}}, "states_at_the_fermi_level_per_eV_per_atom": 0.37, "mean_states_per_eV_per_atom_in_ranges_from_the_fermi_level": {"−1.5 to 0 eV": 0.44, "−0.3 to 0 eV": 0.4, "0 to 0.3 eV": 0.34, "0 to 1.5 eV": 0.35}, "shares_at_the_fermi_level_percent": {"Zr 4d": 38, "Cu 3d": 15, "Zn 3d": 1, "the rest": 46}, "states_at_the_fermi_level_per_eV_per_atom_of_its_element": {"Zr 4d": 1.25, "Cu 3d": 0.13, "Zn 3d": 0.009}}, "structure": {"cell": {"a": 8.378, "c": 3.571}, "sites": [["Zr", "2a", 0, 0, 0], ["Cu", "8h", 0.3253, 0.3253, 0], ["Zn", "8i", 0.3337, 0, 0]], "relaxed_in": "r²SCAN", "starting_structure": "a calculated one from the Alexandria database"}, "ground_state": {"method": "r²SCAN", "program": "our DFT code", "energy_above_hull_meV_per_atom": 120, "magnetic_order": "none"}, "notes_on_the_results": {"notes": ["Within 1.5 eV of the Fermi level the density of states, per eV and atom and averaged over about 0.1 eV, is highest (0.50) at −1.15 eV. Within 1.5 eV of the Fermi level it is lowest (0.27) at +0.50 eV.", "The rest of the states lies in shells that aren't named, such as most elements' outer s, or in no orbital, as between the atoms. At the Fermi level it is so large that the named shells are a poor description. Most metals' empty p shells aren't projected on, so their neighbours' counts and shares take in part of that weight."]}, "run_times": {"this_property": ["Our DFT code, r²SCAN single point with density of states (9 atoms, 11×11×11 k-mesh, 20×20×20 k-mesh for the density of states): 22 s on 16 vCPUs (AMD EPYC)."]}}